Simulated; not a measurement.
{"formula": "Ca2Au2Zn", "space_group": "Immm", "property": "Mössbauer parameters", "of": {"nucleus": "197Au"}, "method": {"name": "r²SCAN", "program": "dft", "known_error": "Those of linear gold(I) were 11 to 38% too small, and those of square-planar gold(III) up to 1.9 mm/s off, most of all where the measured one is near zero."}, "notes": ["Spin–orbit coupling is left out, which can move the gradients at and beside Au. In our tests it moved some heavy elements' by next to nothing, and Bi's in Bi₂Se₃ by over half.", "The line was fitted to shifts from −1.47 to +2.45 mm/s, so one outside that range may be further off."], "values": {"sites": {"Au": {"isomer_shift_mm_per_s": null, "quadrupole_splitting_mm_per_s": 2.67, "Vzz_1e21_V_per_m2": 24.6, "asymmetry": 0.37, "Vzz_axis": "along c"}}}, "structure": {"cell": {"a": 4.161, "b": 6.292, "c": 8.752}, "sites": [["Ca", "4i", 0, 0, 0.2969], ["Au", "4g", 0, 0.2675, 0], ["Zn", "2b", 0, 0.5, 0.5]], "relaxed_in": "r²SCAN", "starting_structure": "a calculated one from the Alexandria database"}, "ground_state": {"method": "r²SCAN", "program": "dft", "energy_above_hull_meV_per_atom": 47, "magnetic_order": "none"}, "notes_on_the_results": {"notes": ["The parameters are for atoms at rest. Velocities are for the γ ray of 77.3 keV. The splitting has the sign of eQVzz, for the ground level's tabulated quadrupole moment Q of +547 mb (Stone, IAEA, INDC(NDS)-0833, 2021).", "At Au the isomer shift comes out as +5.80 mm/s.", "By Löwdin's projections in the DFT code, Au's d orbitals hold 9.72 electrons, and dxy + dx²−y² − (dxz + dyz)/2 − dz² is +0.01, with z along the axis of Vzz. These counts move charge from anions to cations, so they compare only between sites with like neighbours, and to about 0.03 electron. A positive imbalance makes Vzz more positive, but uneven p orbitals, which aren't counted, often outweigh it.", "The isomer shift is against a source in Pt, from the density at the nucleus by a straight line that is fitted to the measured shifts of 12 sites. It misses those by nearly a fifth of their range, so the shift isn't given as a value."]}, "run_times": {"this_property": ["r²SCAN single point with electric field gradients (5 atoms, 3,600 k-points): 65 s on 4 vCPUs (Intel Xeon).", "r²SCAN single point with electric field gradients on a coarser k-mesh as a check (5 atoms, 1,728 k-points): 31 s on 4 vCPUs (Intel Xeon).", "r²SCAN single point (5 atoms, 768 k-points): 22 s on 4 vCPUs (Intel Xeon).", "Together these used 7.9 vCPU-minutes."]}}